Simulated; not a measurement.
{"material": "amorphous Nb₄₄Ta₂₁W₁₈Ti₁₇ oxide", "family": "optical oxide films and glasses", "design": {"base": "Nb", "second": "Ti", "second_percent": 17, "third": "Ta", "third_percent": 21, "fourth": "W", "fourth_percent": 18}, "nominal_atomic_percent": {"Nb": 12.55, "O": 71.47, "Ta": 5.99, "Ti": 4.85, "W": 5.14}, "method": "One cell of this glass, which learned potentials quenched from the melt and DFT then relaxed. One cell's values scatter about the glass's. Springs kept the hot anions from pairing. So fast a quench leaves more disorder than a real glass has, and the composition may really crystallise or unmix. VASP then calculated the cells in r²SCAN+rVV10 at one k-point, without spin. A cell counts as relaxed if no force is over 0.15 eV/Å. A learned potential proposes how the ions follow a strain or a field, and directions in which it slides are pinned. That can leave one cell's modulus a fifth too high. The moduli are Voigt's averages, an upper bound. Neighbours are counted within 1.32 times the cation's usual distance to its three nearest anions, and their means are over the cations. The mean bond length averages each kind of bond's median. The formation energy is from the elements' crystals and molecules, whose runs had their own cutoff and k-meshes, with no correction. The electrons' responses are plain r²SCAN's. The spectrum is of independent electrons on a finer mesh, with the empty bands raised by HSE06's shift. Tauc's line is fitted where α is 30,000 to 200,000 per cm, and no gap is given where it ends well below the cells' lowest transitions. The index is at 633 nm, from ε∞ in a finite field, with that spectrum's dispersion.", "check_against_measurements": {"summary": "Against measurements on dense films and bulk glasses of oxides and oxynitrides, this method's mean error, and its root-mean-square error in a change, were: density 1% low and 5% (45 cases); Young's modulus 18% low and 21% (29 cases); index 1% high and 3% (34 cases); dielectric constant κ 3% low and 37% (76 cases); Tauc gap 13% low and 23% (31 cases, and 1 with no value). Over amorphous materials of all sorts, they were 1% high and 2% for 50 bond lengths, and 1% high and 13% for 53 coordination numbers. No formation energy or thermal conductivity was compared.", "properties": {"density": {"bar": "met", "least_change_taken_as_resolved": "12%"}, "Young's modulus": {"bar": "missed, with an error in a change of 21% (23% among films), against a bar of 11% and 64% for predicting no change", "least_change_taken_as_resolved": "26%"}, "refractive index": {"bar": "missed, with an error in a change of 4.1% among films, against a bar of 3.5% and 19% for predicting no change", "least_change_taken_as_resolved": "7%"}, "dielectric constant κ": {"bar": "missed, with an error in a change of 37% (45% among films), against a bar of 15% and 90% for predicting no change", "least_change_taken_as_resolved": "57%"}, "Tauc gap": {"bar": "missed, with an error in a change of 23%, against a bar of 9% and 39% for predicting no change", "least_change_taken_as_resolved": "26%"}, "mean bond length": {"bar": "missed, with an error in a change of 2.7% among films, against a bar of 2% and 22% for predicting no change", "least_change_taken_as_resolved": "4%"}, "mean coordination number": {"bar": "missed, with an error in a change of 13% (15% among films), against a bar of 10% and 69% for predicting no change", "least_change_taken_as_resolved": "17%"}}}, "atoms_in_the_cell": {"Nb": 13, "O": 73, "Ta": 7, "Ti": 4, "W": 5}, "density_g_per_cm3": 4.742, "youngs_modulus_gpa": 53.571, "mean_coordination": 5.138, "mean_bond_length_angstrom": 1.913, "formation_energy_ev_per_atom": -2.793, "static_dielectric_constant": 17.863, "refractive_index": 2.021, "tauc_gap_ev": 4.244, "bulk_modulus_gpa": 36.133, "shear_modulus_gpa": 21.379, "electronic_dielectric_constant": 3.879, "hse06_gap_between_levels_at_gamma_ev": 4.3, "failures": [], "structure_from_the_learned_potential": {"cubic_cell_side_angstrom": 11.835, "positions_angstrom": {"Nb": [[1.477, 11.488, 7.171], [6.877, 4.741, 8.879], [3.737, 1.395, 4.959], [2.409, 0.319, 10.95], [3.856, 9.029, 8.16], [6.178, 10.867, 5.944], [10.679, 5.123, 3.007], [1.572, 1.855, 2.398], [1.135, 8.693, 10.679], [9.834, 7.89, 11.486], [3.802, 6.214, 9.759], [0.248, 2.793, 5.748], [6.478, 2.599, 6.911]], "O": [[6.42, 7.009, 6.344], [7.179, 10.554, 10.802], [11.655, 10.863, 8.182], [7.914, 8.036, 11.318], [3.864, 11.187, 11.816], [4.93, 4.838, 9.29], [4.83, 9.683, 6.712], [7.177, 4.798, 10.783], [0.838, 1.38, 10.596], [9.965, 11.41, 3.706], [10.294, 0.768, 11.519], [0.411, 1.329, 6.959], [9.461, 3.191, 11.182], [4.736, 5.306, 2.145], [3.584, 1.704, 10.468], [8.678, 8.795, 3.553], [9.474, 11.737, 6.448], [6.828, 8.421, 8.764], [0.164, 4.175, 7.007], [4.781, 9.76, 9.576], [11.356, 7.706, 10.301], [6.966, 3.44, 1.268], [5.389, 0.809, 1.594], [7.597, 3.056, 8.515], [5.075, 2.521, 5.381], [1.909, 2.511, 4.956], [7.434, 9.397, 6.296], [2.182, 9.711, 7.582], [11.638, 4.056, 4.134], [3.131, 5.649, 11.693], [7.675, 1.069, 0.026], [0.53, 0.671, 3.311], [5.086, 2.075, 8.109], [1.172, 11.019, 5.406], [11.588, 7.105, 3.915], [6.517, 10.494, 2.413], [1.202, 10.504, 10.792], [10.654, 8.165, 1.27], [4.098, 7.179, 8.064], [3.032, 0.803, 6.722], [5.362, 9.121, 0.528], [8.922, 10.721, 1.239], [9.32, 9.246, 8.064], [7.563, 11.377, 4.626], [9.268, 7.308, 6.313], [11.828, 5.87, 1.701], [7.981, 6.128, 8.361], [2.316, 3.079, 8.355], [5.151, 7.224, 10.607], [1.49, 8.187, 0.56], [4.765, 11.647, 4.841], [9.507, 5.986, 11.722], [3.344, 1.507, 3.134], [10.884, 9.4, 5.083], [0.117, 2.721, 1.216], [3.7, 10.174, 2.547], [7.86, 2.173, 5.642], [2.486, 0.068, 8.961], [9.093, 0.016, 9.249], [6.188, 4.397, 6.986], [0.588, 9.496, 2.897], [11.783, 3.759, 10.069], [2.336, 6.795, 2.568], [2.631, 8.149, 9.818], [6.557, 0.306, 7.095], [10.465, 1.991, 5.044], [9.92, 9.767, 10.829], [9.331, 6.122, 3.838], [1.977, 0.808, 0.993], [9.437, 4.169, 1.969], [2.355, 3.817, 2.105], [8.065, 1.223, 2.834], [1.995, 5.658, 9.192]], "Ta": [[0.615, 7.685, 2.224], [8.328, 10.551, 3.008], [6.297, 8.844, 10.611], [9.919, 7.832, 4.659], [8.524, 4.434, 0.237], [11.304, 2.383, 11.355], [8.93, 11.292, 11.234]], "Ti": [[9.01, 1.004, 4.908], [11.772, 10.735, 4.039], [3.436, 1.72, 8.619], [1.015, 4.254, 8.695]], "W": [[6.966, 1.666, 1.503], [7.632, 7.779, 7.228], [9.869, 10.893, 7.962], [4.881, 10.624, 1.421], [3.115, 5.377, 1.645]]}}, "structure_relaxed_by_dft": {"cubic_cell_side_angstrom": 11.851, "positions_angstrom": {"Nb": [[1.484, 11.503, 7.187], [6.887, 4.75, 8.886], [3.768, 1.425, 4.974], [2.427, 0.323, 10.958], [3.888, 9.047, 8.199], [6.199, 10.921, 5.958], [10.699, 5.117, 3.018], [1.564, 1.866, 2.401], [1.119, 8.7, 10.636], [9.841, 7.878, 11.463], [3.817, 6.217, 9.773], [0.265, 2.794, 5.774], [6.525, 2.615, 6.911]], "O": [[6.418, 7.003, 6.309], [7.219, 10.566, 10.79], [11.68, 10.81, 8.188], [7.946, 8.062, 11.22], [3.865, 11.251, 0.048], [4.94, 4.829, 9.309], [4.858, 9.79, 6.798], [7.193, 4.773, 10.79], [0.876, 1.4, 10.644], [9.996, 11.425, 3.723], [10.321, 0.776, 11.517], [0.415, 1.295, 6.981], [9.479, 3.215, 11.213], [4.693, 5.345, 2.155], [3.632, 1.692, 10.455], [8.69, 8.807, 3.539], [9.503, 11.736, 6.448], [6.72, 8.461, 8.719], [0.138, 4.161, 7.041], [4.737, 9.816, 9.663], [11.351, 7.684, 10.284], [6.973, 3.43, 1.303], [5.403, 0.81, 1.639], [7.635, 3.062, 8.509], [5.1, 2.567, 5.374], [1.949, 2.536, 5.055], [7.424, 9.407, 6.272], [2.214, 9.716, 7.649], [11.665, 4.032, 4.144], [3.111, 5.668, 11.692], [7.695, 1.053, 0.036], [0.572, 0.658, 3.352], [5.106, 2.101, 8.078], [1.171, 10.978, 5.438], [11.575, 7.11, 3.892], [6.535, 10.52, 2.429], [1.271, 10.509, 10.785], [10.63, 8.164, 1.266], [4.118, 7.19, 8.082], [3.057, 0.767, 6.715], [5.38, 9.155, 0.513], [8.946, 10.753, 1.24], [9.267, 9.26, 8.097], [7.601, 11.388, 4.638], [9.261, 7.327, 6.326], [11.822, 5.861, 1.684], [7.951, 6.177, 8.389], [2.296, 3.049, 8.362], [5.189, 7.221, 10.613], [1.416, 8.204, 0.515], [4.824, 11.7, 4.832], [9.484, 6.0, 11.793], [3.328, 1.537, 3.164], [10.882, 9.396, 5.086], [0.08, 2.714, 1.232], [3.73, 10.136, 2.585], [7.874, 2.193, 5.602], [2.478, 0.092, 8.967], [9.143, 0.026, 9.256], [6.199, 4.422, 7.014], [0.558, 9.515, 2.885], [11.81, 3.788, 10.1], [2.29, 6.828, 2.538], [2.652, 8.121, 9.862], [6.623, 0.343, 7.107], [10.508, 1.963, 5.069], [9.99, 9.79, 10.869], [9.33, 6.111, 3.849], [1.98, 0.843, 0.991], [9.462, 4.157, 1.987], [2.321, 3.835, 2.093], [8.109, 1.182, 2.839], [2.018, 5.65, 9.163]], "Ta": [[0.554, 7.702, 2.191], [8.352, 10.574, 3.01], [6.28, 8.874, 10.593], [9.9, 7.827, 4.657], [8.513, 4.433, 0.266], [11.317, 2.395, 11.376], [8.96, 11.3, 11.243]], "Ti": [[9.042, 0.997, 4.913], [11.785, 10.732, 4.057], [3.461, 1.724, 8.617], [1.014, 4.256, 8.714]], "W": [[6.991, 1.652, 1.522], [7.603, 7.802, 7.22], [9.889, 10.889, 7.969], [4.894, 10.635, 1.452], [3.073, 5.406, 1.634]]}}, "run_times": ["melt and quench on the learned potential PET-MAD-S 1.6 (with VASP's single points, to correct its pressure), 6 runs (98 to 102 atoms): 4,265 to 7,280 s each on 4 vCPUs (AMD EPYC, Intel Xeon).", "r²SCAN+rVV10 relaxation in VASP, 6 runs (98 to 102 atoms): 757 to 4,707 s each on 16 vCPUs (AMD EPYC, Intel Xeon).", "r²SCAN response to a field in VASP, 4 runs (98 to 102 atoms): 2,577 to 5,970 s each on 16 vCPUs (AMD EPYC, Intel Xeon).", "r²SCAN response to a field in VASP (again, by damped steps, as the Born charges had missed their sum rule), 3 runs (98 to 102 atoms): 6,529 to 11,676 s each on 16 vCPUs (AMD EPYC).", "r²SCAN+rVV10 force constants in VASP, 4 runs (98 to 102 atoms): 975 to 1,585 s each on 16 vCPUs (AMD EPYC, Intel Xeon).", "r²SCAN+rVV10 elastic constants in VASP, 6 runs (98 to 102 atoms): 1,359 to 2,077 s each on 16 vCPUs (AMD EPYC, Intel Xeon).", "HSE06 levels in VASP, 4 runs (98 to 102 atoms): 283 to 361 s each on 16 vCPUs (AMD EPYC).", "r²SCAN optical spectrum in VASP, 4 runs (98 to 102 atoms): 725 to 1,164 s each on 16 vCPUs (AMD EPYC, Intel Xeon)."]}